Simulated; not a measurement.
{"material": "amorphous Al₅₈Si₂₅P₁₇ oxide", "family": "silicate glasses and oxynitrides", "design": {"base": "Al", "second": "P", "second_percent": 17, "third": "Si", "third_percent": 25, "fourth": null, "fourth_percent": 0, "nitrogen": 0}, "nominal_atomic_percent": {"Al": 20.75, "O": 64.22, "P": 6.08, "Si": 8.94}, "method": "One cell of this glass, which learned potentials quenched from the melt and DFT then relaxed. One cell's values scatter about the glass's. Springs kept the hot anions from pairing. So fast a quench leaves more disorder than a real glass has, and the composition may really crystallise or unmix. VASP then calculated the cells in r²SCAN+rVV10 at one k-point, without spin. A cell counts as relaxed if no force is over 0.15 eV/Å. A learned potential proposes how the ions follow a strain or a field, and directions in which it slides are pinned. That can leave one cell's modulus a fifth too high. The moduli are Voigt's averages, an upper bound. Neighbours are counted within 1.32 times the cation's usual distance to its three nearest anions, and their means are over the cations. The mean bond length averages each kind of bond's median. The formation energy is from the elements' crystals and molecules, whose runs had their own cutoff and k-meshes, with no correction. The electrons' responses are plain r²SCAN's. The spectrum is of independent electrons on a finer mesh, with the empty bands raised by HSE06's shift. Tauc's line is fitted where α is 30,000 to 200,000 per cm, and no gap is given where it ends well below the cells' lowest transitions. The index is at 633 nm, from ε∞ in a finite field, with that spectrum's dispersion.", "check_against_measurements": {"summary": "Against measurements on dense films and bulk glasses of oxides and oxynitrides, this method's mean error, and its root-mean-square error in a change, were: density 1% low and 5% (45 cases); Young's modulus 18% low and 21% (29 cases); index 1% high and 3% (34 cases); dielectric constant κ 3% low and 37% (76 cases); Tauc gap 13% low and 23% (31 cases, and 1 with no value). Over amorphous materials of all sorts, they were 1% high and 2% for 50 bond lengths, and 1% high and 13% for 53 coordination numbers. No formation energy or thermal conductivity was compared.", "properties": {"density": {"bar": "met", "least_change_taken_as_resolved": "12%"}, "Young's modulus": {"bar": "missed, with an error in a change of 21% (23% among films), against a bar of 11% and 64% for predicting no change", "least_change_taken_as_resolved": "26%"}, "refractive index": {"bar": "missed, with an error in a change of 4.1% among films, against a bar of 3.5% and 19% for predicting no change", "least_change_taken_as_resolved": "7%"}, "dielectric constant κ": {"bar": "missed, with an error in a change of 37% (45% among films), against a bar of 15% and 90% for predicting no change", "least_change_taken_as_resolved": "45%"}, "Tauc gap": {"bar": "missed, with an error in a change of 23%, against a bar of 9% and 39% for predicting no change", "least_change_taken_as_resolved": "26%"}, "mean bond length": {"bar": "missed, with an error in a change of 2.7% among films, against a bar of 2% and 22% for predicting no change", "least_change_taken_as_resolved": "4%"}, "mean coordination number": {"bar": "missed, with an error in a change of 13% (15% among films), against a bar of 10% and 69% for predicting no change", "least_change_taken_as_resolved": "17%"}}}, "atoms_in_the_cell": {"Al": 22, "O": 66, "P": 6, "Si": 9}, "density_g_per_cm3": 2.694, "youngs_modulus_gpa": 98.461, "mean_coordination": 4.27, "mean_bond_length_angstrom": 1.716, "formation_energy_ev_per_atom": -2.971, "static_dielectric_constant": 5.776, "refractive_index": 1.567, "tauc_gap_ev": 6.196, "bulk_modulus_gpa": 65.214, "shear_modulus_gpa": 39.436, "electronic_dielectric_constant": 2.424, "hse06_gap_between_levels_at_gamma_ev": 5.858, "failures": [], "structure_from_the_learned_potential": {"cubic_cell_side_angstrom": 10.898, "positions_angstrom": {"Al": [[5.798, 4.96, 8.122], [4.605, 5.662, 4.681], [2.998, 8.722, 5.25], [9.06, 4.307, 7.952], [10.844, 8.86, 1.16], [1.698, 5.838, 0.58], [7.103, 1.169, 10.551], [7.295, 6.252, 6.037], [0.977, 1.425, 9.077], [6.685, 10.855, 6.774], [9.935, 2.256, 5.313], [0.582, 7.152, 8.583], [5.285, 1.281, 1.691], [6.623, 7.3, 3.126], [8.654, 2.005, 2.268], [4.833, 6.898, 10.062], [1.583, 1.976, 3.723], [2.3, 8.54, 10.616], [3.835, 0.541, 10.274], [3.447, 4.198, 6.444], [1.448, 4.634, 4.023], [2.557, 9.682, 8.088]], "O": [[1.94, 1.112, 10.525], [0.487, 7.247, 6.881], [7.483, 5.07, 7.515], [6.365, 7.535, 6.765], [6.15, 5.568, 10.096], [3.855, 8.813, 7.249], [9.81, 8.962, 10.618], [3.007, 4.496, 0.849], [3.318, 9.83, 9.787], [2.218, 1.034, 4.993], [1.457, 9.804, 0.905], [4.055, 1.134, 8.622], [0.468, 3.2, 4.514], [5.067, 4.893, 6.328], [5.155, 3.368, 8.487], [7.766, 1.955, 9.145], [10.216, 1.127, 8.896], [5.725, 8.342, 10.182], [1.727, 0.463, 7.777], [6.349, 6.432, 1.649], [2.493, 3.38, 3.022], [9.014, 6.311, 5.868], [2.883, 4.907, 4.993], [4.321, 5.141, 2.96], [1.784, 9.624, 6.214], [1.247, 5.669, 9.488], [0.393, 6.149, 4.564], [9.648, 2.728, 0.987], [10.825, 4.893, 0.693], [10.63, 7.65, 2.574], [8.223, 4.697, 0.896], [9.881, 9.891, 2.397], [4.038, 9.986, 4.654], [0.986, 7.493, 0.47], [3.607, 2.523, 6.696], [6.375, 6.136, 4.465], [7.385, 10.378, 10.48], [8.161, 7.984, 3.336], [1.271, 3.157, 9.054], [10.164, 8.519, 4.915], [9.172, 2.763, 6.99], [4.699, 2.929, 1.963], [10.751, 0.822, 5.873], [1.5, 8.538, 8.971], [4.043, 7.201, 5.528], [10.781, 4.732, 7.623], [5.847, 1.526, 6.864], [5.588, 0.334, 3.134], [6.472, 10.142, 5.176], [3.289, 7.027, 10.836], [2.088, 8.14, 3.846], [8.345, 0.291, 7.094], [5.595, 8.71, 3.26], [9.841, 6.931, 9.1], [9.336, 4.083, 9.703], [4.652, 6.457, 8.295], [6.06, 10.03, 8.154], [8.266, 7.087, 0.07], [2.359, 4.845, 7.578], [8.922, 2.132, 3.919], [1.11, 1.154, 2.288], [8.011, 8.477, 8.899], [5.364, 1.214, 10.8], [7.213, 1.628, 1.413], [1.604, 5.789, 2.535], [3.567, 0.451, 1.3]], "P": [[9.007, 7.91, 9.899], [5.433, 10.02, 4.048], [3.674, 4.024, 2.143], [1.168, 4.518, 8.434], [4.713, 2.112, 7.683], [9.593, 4.116, 0.314]], "Si": [[1.344, 0.306, 6.124], [8.872, 1.422, 8.076], [4.789, 7.531, 7.002], [7.195, 5.903, 0.434], [10.39, 7.08, 5.674], [9.553, 8.69, 3.409], [1.058, 7.082, 3.329], [1.95, 0.447, 1.15], [6.695, 9.377, 9.45]]}}, "structure_relaxed_by_dft": {"cubic_cell_side_angstrom": 10.878, "positions_angstrom": {"Al": [[5.795, 4.935, 8.11], [4.603, 5.649, 4.665], [3.0, 8.701, 5.263], [9.05, 4.301, 7.938], [10.81, 8.856, 1.15], [1.689, 5.828, 0.57], [7.073, 1.166, 10.534], [7.288, 6.238, 6.029], [0.974, 1.433, 9.066], [6.68, 10.812, 6.747], [9.912, 2.268, 5.306], [0.588, 7.156, 8.568], [5.271, 1.286, 1.692], [6.611, 7.291, 3.121], [8.647, 1.984, 2.256], [4.817, 6.856, 10.053], [1.569, 1.988, 3.712], [2.294, 8.528, 10.606], [3.826, 0.548, 10.25], [3.446, 4.187, 6.426], [1.437, 4.646, 4.017], [2.549, 9.676, 8.082]], "O": [[1.939, 1.11, 10.506], [0.522, 7.227, 6.864], [7.478, 5.059, 7.505], [6.358, 7.518, 6.759], [6.133, 5.524, 10.083], [3.817, 8.771, 7.236], [9.766, 8.952, 10.601], [3.004, 4.487, 0.839], [3.32, 9.809, 9.779], [2.225, 1.039, 4.97], [1.449, 9.788, 0.907], [4.058, 1.109, 8.59], [0.461, 3.211, 4.513], [5.067, 4.876, 6.311], [5.163, 3.335, 8.458], [7.743, 1.947, 9.131], [10.195, 1.121, 8.896], [5.713, 8.294, 10.154], [1.726, 0.48, 7.763], [6.341, 6.416, 1.65], [2.479, 3.387, 3.013], [9.007, 6.309, 5.869], [2.873, 4.906, 4.987], [4.306, 5.14, 2.951], [1.776, 9.614, 6.204], [1.246, 5.668, 9.468], [0.393, 6.159, 4.546], [9.634, 2.706, 0.973], [10.818, 4.87, 0.688], [10.607, 7.669, 2.573], [8.227, 4.681, 0.906], [9.846, 9.908, 2.389], [4.056, 9.964, 4.681], [0.966, 7.483, 0.465], [3.609, 2.51, 6.672], [6.374, 6.126, 4.457], [7.338, 10.352, 10.459], [8.141, 7.99, 3.338], [1.252, 3.161, 9.068], [10.147, 8.531, 4.917], [9.155, 2.754, 6.981], [4.684, 2.929, 1.966], [10.734, 0.84, 5.859], [1.481, 8.551, 8.968], [4.045, 7.182, 5.511], [10.772, 4.713, 7.605], [5.837, 1.495, 6.832], [5.572, 0.322, 3.123], [6.49, 10.109, 5.144], [3.273, 7.008, 10.824], [2.099, 8.141, 3.842], [8.335, 0.265, 7.091], [5.569, 8.69, 3.243], [9.826, 6.929, 9.069], [9.324, 4.077, 9.684], [4.642, 6.423, 8.286], [6.03, 9.987, 8.116], [8.251, 7.052, 0.051], [2.37, 4.806, 7.583], [8.903, 2.14, 3.909], [1.084, 1.163, 2.283], [7.989, 8.461, 8.877], [5.34, 1.236, 10.778], [7.199, 1.613, 1.415], [1.598, 5.792, 2.518], [3.558, 0.452, 1.311]], "P": [[8.984, 7.892, 9.873], [5.43, 9.995, 4.037], [3.661, 4.021, 2.138], [1.169, 4.509, 8.426], [4.712, 2.087, 7.653], [9.585, 4.101, 0.311]], "Si": [[1.347, 0.315, 6.107], [8.852, 1.41, 8.067], [4.78, 7.504, 6.997], [7.183, 5.873, 0.437], [10.382, 7.084, 5.668], [9.527, 8.707, 3.412], [1.064, 7.093, 3.309], [1.942, 0.451, 1.158], [6.663, 9.347, 9.422]]}}, "run_times": ["melt and quench on the learned potential PET-MAD-S 1.6 (with VASP's single points, to correct its pressure), 6 runs (98 to 103 atoms): 2,869 to 6,097 s each on 4 vCPUs (AMD EPYC, Intel Xeon).", "r²SCAN+rVV10 relaxation in VASP, 6 runs (98 to 103 atoms): 229 to 403 s each on 16 vCPUs (AMD EPYC, Intel Xeon).", "r²SCAN response to a field in VASP, 4 runs (98 to 103 atoms): 937 to 1,856 s each on 16 vCPUs (AMD EPYC).", "r²SCAN+rVV10 force constants in VASP, 4 runs (98 to 103 atoms): 522 to 948 s each on 16 vCPUs (AMD EPYC, Intel Xeon).", "r²SCAN+rVV10 elastic constants in VASP, 6 runs (98 to 103 atoms): 770 to 1,216 s each on 16 vCPUs (AMD EPYC, Intel Xeon).", "HSE06 levels in VASP, 4 runs (98 to 103 atoms): 90 to 181 s each on 16 vCPUs (AMD EPYC, Intel Xeon).", "r²SCAN optical spectrum in VASP, 4 runs (98 to 103 atoms): 374 to 911 s each on 16 vCPUs (AMD EPYC, Intel Xeon)."]}